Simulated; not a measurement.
{"formula": "CdCr2S4", "space_group": "Fd-3m", "property": "sound speeds, the Debye temperature, and rough estimates of the thermal conductivity", "method": {"name": "Christoffel's equation for sound, starting from the crystal as relaxed in vdW-DF3-opt2", "program": "VASP 6.6.1", "run_in": "vdW-DF3-opt2", "by_quantity": ["Debye temperature, longitudinal speed of sound, transverse speed of sound: vdW-DF3-opt2, from the elastic constants"], "in_general": "The elastic constants, from strained cells in the ground state's own method, give the speeds and the Debye temperature. Cahill's model gives the conductivity of a glass, and Slack's formula a rough one for the crystal, with no scattering calculated and the anharmonicity guessed from Poisson's ratio. In our test on 51 measured crystals, with r²SCAN's elastic constants, Slack's was typically off by a factor of 2.6, either way. The ground state's own program gives the stresses. Our own scripts fit the elastic constants to them, and apply the published formulas."}, "structure": {"origin_choice": 2, "cell": {"a": 10.227}, "sites": [["Cd", "8a", 0.125, 0.125, 0.125], ["Cr", "16d", 0.5, 0.5, 0.5], ["S", "32e", 0.2657, 0.2657, 0.2657]], "relaxed_in": "vdW-DF3-opt2", "starting_structure": "a measured one from the Crystallography Open Database"}, "values": {"longitudinal_sound_speed_of_a_polycrystal_in_km/s": 5.5, "shear_sound_speed_of_a_polycrystal_in_km/s": 2.68, "Debye_mean_of_the_sound_speeds_in_km/s": 2.99, "highest_sound_speed_in_any_direction_in_km/s": 5.78, "lowest_sound_speed_in_any_direction_in_km/s": 2.17, "acoustic_impedance_of_a_polycrystal_in_MRayl": 23.5, "Debye_temperature_from_the_elastic_constants_in_K": 333, "least_lattice_thermal_conductivity_at_300_K_by_Cahill's_model_in_W/(m_K)": 0.76, "lattice_thermal_conductivity_at_300_K_by_Slack's_formula_in_W/(m_K)": 1.9}, "notes_on_the_results": {"notes": ["Sound, from the elastic constants by VASP's vdW-DF3-opt2: in a polycrystal 5.50 km/s lengthwise and 2.68 in shear, from a bulk modulus of 88.4 GPa, a shear modulus of 30.8 GPa and a density of 4.28 g/cm³. Its acoustic impedance is 23.5 MRayl.", "The three waves' speeds in km/s are 5.19, 3.10 and 3.10 along a. Over all directions they range from 2.17 to 5.78.", "Debye temperature: 333 K, from a mean speed of 2.99 km/s, which is over the single crystal's directions and weights the slowest waves most.", "Cahill's model gives 0.76 W/(m K) at 300 K for the conductivity that its lattice would have as a glass, which is roughly the least that it could have.", "Slack's formula gives 1.9 W/(m K) at 300 K, for 14 atoms in the primitive cell and a Grüneisen parameter of 2.08, which is only guessed from Poisson's ratio, 0.34. No scattering of phonons was calculated."]}, "run_times": {"this_calculation": ["The learned potential PET-OMat, finite-difference Hessian to precondition DFT's relaxation, 3 runs (14 atoms): 11 to 14 s each on 4 vCPUs (AMD EPYC), summing to 37 s.", "VASP, vdW-DF3-opt2 relaxation in a fixed cell for the elastic constants, 3 runs (14 atoms, 8×8×8 k-mesh, spin-polarised): from 6.2 min (1 step) to 35 min (3 steps) on 16 vCPUs, summing to 70 min.", "Together these used 19 vCPU-hours."]}}